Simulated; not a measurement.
{"formula": "BaV2O6", "space_group": "C2/m", "property": "spin–orbit splittings at the band edges", "method": {"name": "r²SCAN with spin–orbit coupling", "program": "dft", "known_error": "In our tests on 11 semiconductors with no atom heavier than tellurium, r²SCAN's split-off energies were typically 5% under the measured ones (in Carrier and Wei, arXiv:cond-mat/0403409), while its gaps are usually too narrow, and its spin splittings have had only one test against measurement (Sakano et al., arXiv:1205.3005)."}, "notes": ["The bands, and so the gap, were made self-consistent with spin–orbit coupling, with no atom moved.", "The crystal has an inversion, which with time reversal keeps every level twofold, so no band's spins are split.", "Coordinates of k are in the reciprocal axes of the conventional cell.", "The remaining notes are on the crystal's structure and ground state.", "In our tests on thirteen oxides of pentavalent V, the gap in r²SCAN was from 13% narrower than the measured one to 30% wider, and more often wider."], "values": {"r²SCAN_gap_without_the_coupling_eV": 3.26, "r²SCAN_gap_with_the_coupling_eV": 3.26, "valence_top_at": "near k = (0.17, 0.27, −0.17)", "conduction_bottom_at": "zone-boundary point k = (0.5, 0.5, 0)", "valence_spin_splitting_meV": 0, "valence_spin_splitting_coefficient_α_eV_Å": 0, "conduction_spin_splitting_meV": 0, "conduction_spin_splitting_coefficient_α_eV_Å": 0}, "structure": {"cell": {"a": 11.027, "b": 3.754, "c": 7.477, "beta": 102.52}, "sites": [["Ba", "2a", 0, 0, 0], ["V", "4i", 0.2341, 0, 0.6564], ["O", "4i", 0.0984, 0, 0.7062], ["O", "4i", 0.2485, 0, 0.4015], ["O", "4i", 0.3436, 0, 0.8507]], "relaxed_in": "r²SCAN", "starting_structure": "a guess, made by putting other elements into another crystal's structure, and relaxing or resizing it with learned potentials"}, "ground_state": {"method": "r²SCAN", "program": "dft", "energy_above_hull_meV_per_atom": 72, "magnetic_order": "none"}, "notes_on_the_results": {"notes": ["Without the coupling, neither edge is a threefold level that lies clear of the other bands, so no split-off energy is given.", "The remaining notes are on the crystal's structure and ground state.", "The crystal lies 72 meV per atom above another structure of this formula, one from the Materials Project in space group C222."]}, "run_times": {"this_property": ["r²SCAN+SOC single point with band energies (9 atoms, 60 k-points, with a search for the band edges over many further k-points): 10 s on 16 vCPUs (AMD EPYC)."]}}